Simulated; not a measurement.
{"formula": "CrAu14Al", "space_group": "Amm2", "property": "magnetic ground state among collinear orders", "method": {"name": "r²SCAN", "program": "dft", "known_error": "On metals of V to Ni other than oxides and halides in our tests, it told rightly whether a magnet has a net moment or is an antiferromagnet in 82 of 96, made strong magnets' net moments 14% too large on average, and gave moments to 13 of 22 that have no magnetic order. Its competing phases and elements may have used any of our builds. Put on one zero, their energies agreed within 0.13 meV per atom in nine of ten, but about one magnetic run in fifty ended in another state."}, "notes": ["The moments are spins alone, and a site's is that within a sphere whose radius is about 0.4 of its atom's shortest bond.", "A label such as Au3 counts that element's sites, in the structure's order.", "The values with spin–orbit coupling rest on a further run, with no atom moved and the spins started along c. All the others leave it out.", "The polarisation is averaged over about 0.1 eV.", "Moments that are too large can reverse the polarisation's sign, as they do in iron.", "r²SCAN puts the magnetic metals Cr, Fe and Co too low in energy beside many of their compounds, so one that has been made can seem unstable, most of all where that element is among its competing phases.", "In our tests r²SCAN made most magnetic metals' net moments too large, a few by over half. A weak moment can be several times too large, and even a large one may not be real."], "caution": "Some of these results are doubtful; see the notes after them.", "values": {"magnetic_order": "ferromagnetic", "kind_of_order_is_decided_in_this_method": false, "net_moment_μB_per_formula_unit": 4.45, "magnetisation_T": 0.19, "site_moments_μB": {"Cr": 3.83, "Au3": 0.03, "Au4": 0.04, "Au5": 0.04}, "spin_polarisation_at_fermi_level_percent": 1, "with_spin_orbit": {"sizes_of_spin_moments_μB": {"Cr": 3.82}, "net_spin_moment_μB_per_formula_unit": 4.46}, "without_it_on_the_same_k_points": {"sizes_of_spin_moments_μB": {"Cr": 3.84}, "net_spin_moment_μB_per_formula_unit": 4.5}, "list_of_orders": [{"order": "parallel spins", "energy_meV_per_magnetic_atom": 0}, {"order": "spins opposed in half of the Cr–Cr pairs at 5.73 Å and all at 9.36 Å", "energy_meV_per_magnetic_atom": 29}, {"order": "spins opposed in none of the Cr–Cr pairs at 5.73 Å and half at 9.36 Å", "energy_meV_per_magnetic_atom": 32}, {"order": "spins opposed in none of the Cr–Cr pairs at 5.73 Å and all at 9.36 Å", "energy_meV_per_magnetic_atom": 45}, {"order": "spins opposed in all of the Cr–Cr pairs at 5.73 Å and none at 9.36 Å", "energy_meV_per_magnetic_atom": 49}]}, "structure": {"cell": {"a": 8.79, "b": 7.163, "c": 8.827}, "sites": [["Cr", "2a", 0, 0, 0], ["Au", "2b", 0.5, 0, 0.0218], ["Au", "2b", 0.5, 0, 0.5508], ["Au", "4c", 0.2376, 0, 0.2304], ["Au", "4c", 0.2645, 0, 0.7809], ["Au", "4d", 0, 0.2801, 0.2346], ["Au", "4e", 0.5, 0.2245, 0.2871], ["Au", "8f", 0.2295, 0.219, 0.5028], ["Al", "2a", 0, 0, 0.4417]], "relaxed_in": "r²SCAN", "starting_structure": "a calculated one from the Alexandria database"}, "ground_state": {"method": "r²SCAN", "program": "dft", "energy_above_hull_meV_per_atom": 29}, "notes_on_the_results": {"notes": ["A second start reached a lower form with another magnetic state, so the kind of order isn't decided.", "By their coarse meshes of k-points, the list's energies can be several meV off.", "The crystal's relaxation moved far from the starting structure.", "Started from a learned potential's guess instead, DFT relaxes the crystal into another form, with space group P4/mmm and 17.22 Å³ per atom, which is 6 meV per atom lower, and which the energy above the hull doesn't count. That form is antiferromagnetic, with moments of up to 3.85 μB within atomic spheres.", "This is the lowest state found from 11 collinear starts. The list's distances and energies, per Cr, are from rougher runs with fewer k-points, on the structure to which parallel spins first relaxed. The list leaves out further states, from +59 up."]}}